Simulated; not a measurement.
{"formula": "C10H10N4O6Zn", "space_group": "P2_1/c", "property": "spin–orbit splittings at the band edges", "method": {"name": "r²SCAN with spin–orbit coupling", "program": "dft", "known_error": "In our tests on 11 semiconductors with no atom heavier than tellurium, r²SCAN's split-off energies were typically 5% under the measured ones (in Carrier and Wei, arXiv:cond-mat/0403409), while its gaps are usually too narrow, and its spin splittings have had only one test against measurement (Sakano et al., arXiv:1205.3005)."}, "notes": ["The bands, and so the gap, were made self-consistent with spin–orbit coupling, with no atom moved.", "The crystal has an inversion, which with time reversal keeps every level twofold, so no band's spins are split.", "Coordinates of k are in the reciprocal axes of the conventional cell.", "The remaining notes are on the crystal's structure and ground state.", "In a crystal of molecules, the gap in r²SCAN+rVV10 was typically 35 to 45% narrower than by G₀W₀ in our tests."], "structure": {"cell": {"a": 5.167, "b": 11.639, "c": 9.521, "beta": 103.78}, "sites": [["Zn", "2a", 0, 0, 0], ["C", "4e", 0.0032, 0.2332, 0.0974], ["C", "4e", 0.0562, 0.1498, 0.6157], ["C", "4e", 0.1857, 0.6704, 0.3288], ["C", "4e", 0.2259, 0.103, 0.5394], ["C", "4e", 0.3306, 0.1751, 0.4503], ["O", "4e", 0.2141, 0.5632, 0.3548], ["O", "4e", 0.2982, 0.7265, 0.25], ["O", "4e", 0.3294, 0.5391, 0.6829], ["N", "4e", 0.1164, 0.1694, 0.0125], ["N", "4e", 0.279, 0.2129, 0.9383], ["H", "4e", 0.0335, 0.5989, 0.8135], ["H", "4e", 0.2774, 0.0127, 0.5484], ["H", "4e", 0.3544, 0.6217, 0.6984], ["H", "4e", 0.4608, 0.1454, 0.3837], ["H", "4e", 0.4987, 0.508, 0.669]], "relaxed_in": "r²SCAN+rVV10", "starting_structure": "a measured one from the Crystallography Open Database"}, "values": {"r²SCAN_gap_without_the_coupling_eV": 2.73, "r²SCAN_gap_with_the_coupling_eV": 2.73, "valence_top_at": "near k = (0.46, 0, −0.08)", "conduction_bottom_at": "Γ", "valence_spin_splitting_meV": 0, "valence_spin_splitting_coefficient_α_eV_Å": 0, "conduction_spin_splitting_meV": 0, "conduction_spin_splitting_coefficient_α_eV_Å": 0}, "ground_state": {"method": "r²SCAN+rVV10", "program": "dft", "energy_above_hull_meV_per_atom": 236, "magnetic_order": "none"}, "notes_on_the_results": {"notes": ["Without the coupling, neither edge is a threefold level that lies clear of the other bands, so no split-off energy is given.", "The remaining notes are on the crystal's structure and ground state.", "Its volume ends 5% smaller than in the measured structure from which it began. The calculation leaves out thermal and zero-point expansion."]}, "run_times": {"this_property": ["r²SCAN single point, 2 runs (62 atoms): 16 s (16 k-points) and 32 s (72 k-points) on 16 vCPUs (Intel Xeon).", "r²SCAN single point with band energies, 3 runs (62 atoms, 16 k-points): from 15 s (bands at 17 k-points) to 25 s (bands at 48 k-points) on 16 vCPUs, summing to 61 s.", "r²SCAN+SOC single point with band energies (62 atoms, 16 k-points, with a search for the band edges over many further k-points): 51 s on 16 vCPUs (Intel Xeon).", "Together these used 43 vCPU-minutes."]}}